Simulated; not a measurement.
{"formula": "CoCr2O4", "space_group": "Fd-3m", "property": "relaxed structure and ground state", "method": {"name": "LDA", "program": "dft", "in_general": "The crystal is relaxed with density functional theory in a plane-wave PAW code, using LDA, the local density approximation, with spin. DFT starts from a learned potential's guess (PET-MAD or PET-OMat) where that lies near the starting structure, and from the starting structure too where the guess goes far. A few collinear magnetic orders are tried wherever a moment survives, and the relaxation keeps the starting symmetry unless such an order lowers it. All this is at 0 K, for perfectly ordered crystals, without zero-point energy, spin–orbit coupling, a Hubbard U or long-range dispersion forces.", "caveats": ["The ground state's runs didn't search the filling of the open d or f shell, so a state of lower energy, perhaps with a gap, may have been missed.", "Its PAW files were made for PBE, and in tests two programs' LDA formation energies typically differed by 0.01 eV per atom, and by 0.02 in oxides."]}, "values": {"volume_Å3_per_atom": 9.48, "density_g_per_cm3": 5.68, "formation_energy_eV_per_atom": -1.802, "band_gap_eV": 0.0, "magnetic_order": "ferrimagnetic", "net_spin_moment_μB_per_formula_unit": 0.0, "largest_atomic_spin_moment_μB": 2.08}, "structure": {"origin_choice": 2, "cell": {"a": 8.098}, "sites": [["Co", "8a", 0.125, 0.125, 0.125], ["Cr", "16d", 0.5, 0.5, 0.5], ["O", "32e", 0.2597, 0.2597, 0.2597]], "relaxed_in": "LDA", "starting_structure": "a measured one from the Crystallography Open Database", "before_relaxation": {"space_group": "Fd-3m", "origin_choice": 2, "cell": {"a": 8.335}, "sites": [["Co", "8a", 0.125, 0.125, 0.125], ["Cr", "16d", 0.5, 0.5, 0.5], ["O", "32e", 0.261, 0.261, 0.261]]}}, "measured": ["Measured at an unlisted temperature: a = 8.335 Å (Polyhedron, 1986; COD 9013147). The relaxed volume is 8.3% smaller. In the measured cell, the relaxed fractional coordinates put every atom within 0.02 Å of its measured place."], "notes_on_the_results": {"notes": ["Relaxed CoCr₂O₄: space group Fd-3m, 14 atoms in the primitive cell, 9.48 Å³ per atom, 5.68 g/cm³", "Neighbours: Co has 4 O at 1.89 Å [CoO₄ tetrahedron]. Cr has 6 O at 1.95 Å [CrO₆ octahedron, angles 85 to 95°]. O has 1 Co at 1.89 Å and 3 Cr at 1.95 Å. The shortest Cr–Cr distance is 2.86 Å, Co–Cr 3.36 Å and Co–Co 3.51 Å.", "Formation energy: −1.802 eV per atom, from ferromagnetic hcp Co (space group P6_3/mmc), bcc Cr (space group Im-3m) and O₂ molecules.", "Magnetism: ferrimagnetic, with no net moment. Spins are opposed in half of the Cr–Cr pairs at 2.86 Å and in 3/4 of the Co–Cr pairs at 3.36 Å. The moments within atomic spheres, whose radii are about 0.4 of each atom's shortest bond and so grow with it, are Co 2.01; Cr 2.07 and −2.08; O 0.06 μB.", "This is the lowest state found from 20 collinear starts. On the structure relaxed from parallel spins, rougher runs with fewer k-points give the states these energies in meV per Co or Cr atom, by the share of pairs that are opposed: parallel, 0; this order (half of Cr–Cr at 2.88 Å, 3/4 of Co–Cr at 3.38 Å and none of Co–Co at 3.53 Å), +2.0; 2/3 of Cr–Cr at 2.88 Å, half of Co–Cr at 3.38 Å and all of Co–Co at 3.53 Å, +29. With each relaxed and with the full k-points, this state lies 15.9 meV per Co or Cr atom below the state that parallel spins led to. The list leaves out further states, from +30 up.", "This order strains the crystal by up to 2.5% and shifts atoms by up to 0.02 Å, which is averaged out in the structure above. Before that averaging, Co has 4 O (1 at 1.87 and 3 at 1.89 Å); 1/4 of Cr has 6 O at 1.96 Å and 3/4 has 6 O (4 at 1.94 and 2 at 1.95 Å).", "Band gap (LDA): none, as the valence and conduction bands overlap, by at least 0.07 eV. The density of states at the Fermi level, averaged over about 0.1 eV, is 0.25 per eV per atom. Its spin polarisation is 100%, in favour of the spin of the negative moments. It is a half-metal: the spin of the positive moments has a gap of 0.91 eV, with the Fermi level 0.34 eV above the gap's lower edge."]}, "run_times": {"this_calculation": ["LDA single point, 23 runs: from 2 s (14 atoms, 5×5×5 k-mesh, light settings) to 36 s (14 atoms, 5×5×5 k-mesh, spin-polarised, light settings) on 4 vCPUs (AMD EPYC), summing to 6.2 min.", "LDA single point, 4 runs (spin-polarised): from 8 s (28 atoms, 64 k-points, light settings) to 2.3 min (28 atoms, 432 k-points) on 16 vCPUs (AMD EPYC), summing to 3.2 min.", "LDA relaxation, 4 runs (spin-polarised): from 12 s (14 atoms, 7×7×7 k-mesh, 5 steps) to 1.8 min (28 atoms, 64 k-points, 8 steps) on 16 vCPUs (AMD EPYC), summing to 3.1 min.", "LDA single point with band energies, 5 runs (14 atoms, 864 k-points, spin-polarised): from 27 s (bands at 45 k-points) to 63 s (bands at 582 k-points) on 16 vCPUs, summing to 3.2 min.", "Together these used 3.0 vCPU-hours."]}}